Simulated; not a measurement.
{"material": "amorphous SiO₂/largely crystalline HfO₂ with an oxide layer of 75% In and 25% Lu", "family": "dipole layers between amorphous silica and largely crystalline hafnia", "design": {"dopant": "In", "codopant": "Lu", "share": 25}, "added_cations_1e14_per_cm2": {"In": 5.44, "Lu": 1.81}, "method": "Learned potentials made this structure. NEP89 quenched the two films, and PET-MAD relaxed them, and then, with every mass set to 25 u, melted the middle of the stack at 5000 K, held it at 3200 K for 4.5 ps, cooled it to 1400 K in 9 ps and then to 100 K, and relaxed it. r²SCAN at 500 eV (PAW, Γ point, dipole correction) then relaxed it for up to 12 steps, towards 0.12 eV/Å. Atoms tagged 0 stayed where the potentials put them, and those tagged 2 moved as one body. The undoped stacks' and crystalline oxides' values were calculated beforehand in the DFT code, with the same PAW files. A threshold shift is the vacuum step of a blank, which is the same stack with a layer of HfO₂, less this stack's.", "check_against_measurements": "This method missed its check: for six elements, differences between mean shifts were 0.32 V off, where 0.25 was allowed and predicting no change gives 0.44. That supports a large change's direction, and not its size. The other quantities are unchecked. No measured shift was compared for In. No measured shift was compared for Lu.", "limits": "There is no silicon channel, gate metal or fixed charge, and the layer was put at the interface by hand. The potentials have no explicit long-range electrostatics. PET-MAD's energies favour large dipoles more than r²SCAN's do, so it probably exaggerates differences between layers. The slab's free faces can set its gap. The melt's height is fixed by an assumed volume for each oxide, which the added thickness mostly repeats.", "note": "This is one small glass. Its step scatters from glass to glass by 0.6 to 1.2 V, depending on the layer, so only the mean of many is a prediction. A state's shares are as the DFT code divides it among the atoms, and another division would give other shares.", "zero_of_the_shifts": "The blank only adds HfO₂ to HfO₂, which should shift nothing, yet its vacuum step lies 0.26 ± 0.05 V from that of the stack with no layer, for an unknown cause. So the zero of these shifts is unsure by about that much, and those from the blank were mostly more negative than the measured ones. This layer's mean shift is negative from the blank and positive from the stack with no layer, so the calculation doesn't show which way it moves a threshold.", "threshold_shift_of_all_cells_V": {"mean": -0.205, "standard_error": 0.072, "cells": 127, "mean_from_the_stack_with_no_layer": 0.057}, "r2SCAN": {"vacuum_step_hafnia_less_silica_eV": -1.406, "slab_gap_eV": 3.28, "highest_filled_state_shares": {"Si": 0.02, "O": 0.95, "Hf": 0.01, "In": 0.02, "Lu": 0.01}, "lowest_empty_state_shares": {"Si": 0.03, "O": 0.54, "Hf": 0.07, "In": 0.36, "Lu": 0.01}, "threshold_shift_V": -0.377, "largest_force_left_eV_per_angstrom": 0.152, "dopants": {"In": {"effective_coordination_number": 5.2, "oxygen_bond_angstrom": 2.15, "share_of_its_oxygens_on_Si": 0.46, "share_of_its_oxygens_on_Hf": 0.58}, "Lu": {"effective_coordination_number": 5.29, "oxygen_bond_angstrom": 2.239, "share_of_its_oxygens_on_Si": 0.67, "share_of_its_oxygens_on_Hf": 0.25}}, "Si_O_Si_bridges": 41, "oxygens_on_one_Si": 15, "O_O_bonds": 0}, "structure_from_the_learned_potentials": {"cell_angstrom": [10.5, 10.5, 29.0], "elements": "Si Si Si O O Si O Si O O O O O Si O Si O Si O O O Si O O Si O O O O O Si Si Si O Si Si O Si O O O O Si O Si O O O O O Si Si O O O Si Si O O O Si O O Si O O O O O O O O O O Hf O Hf Hf Hf O O Hf O O O O O O Hf Hf O Hf Hf O O Hf Hf O O Hf Hf Hf O O O Hf O Hf O Hf Hf O O O O O Hf O O Hf O O O O O O O O O O Hf O O O O O Hf O O Hf O O O Hf O O In O In In O Lu Lu O O O O O O In In O In O", "tags": "01111111100001010101110111110010001100111110011111000000000100001001011121112222112112211221212212122121211122121112112211112121121122212122222111111111111111111111", "positions_angstrom": [[6.223, 4.49, 6.598], [6.194, 4.516, 9.677], [8.442, 2.77, 10.561], [3.878, 4.141, 13.177], [0.457, 9.431, 15.972], [1.513, 5.55, 10.771], [0.906, 5.049, 9.357], [0.211, 0.162, 14.881], [9.285, 0.881, 14.896], [4.187, 0.811, 5.947], [7.568, 8.087, 6.049], [6.368, 3.982, 8.126], [7.666, 4.291, 5.85], [6.281, 2.559, 16.256], [9.73, 7.758, 7.53], [4.289, 4.324, 14.872], [4.166, 2.169, 8.141], [4.76, 6.737, 13.724], [9.373, 4.705, 7.784], [8.65, 2.312, 12.057], [5.693, 10.293, 13.026], [1.86, 10.278, 12.675], [4.89, 8.663, 6.402], [1.244, 1.302, 15.437], [5.668, 10.126, 11.419], [5.57, 6.016, 9.727], [5.481, 8.578, 10.908], [7.144, 10.484, 10.875], [3.679, 10.112, 8.241], [10.27, 10.38, 7.258], [7.516, 0.218, 9.325], [9.988, 9.17, 8.272], [6.169, 7.696, 6.858], [6.127, 0.39, 8.423], [5.193, 7.604, 9.641], [4.282, 4.793, 11.752], [9.416, 6.224, 5.5], [9.2, 7.764, 5.995], [9.998, 3.211, 10.191], [9.941, 3.357, 17.785], [3.216, 6.71, 14.294], [0.871, 4.908, 12.139], [2.058, 8.441, 10.026], [8.571, 9.499, 8.949], [10.389, 3.931, 8.797], [3.534, 7.831, 9.454], [8.158, 1.71, 9.351], [7.654, 4.175, 10.3], [1.36, 7.154, 10.747], [2.632, 3.223, 17.986], [9.216, 4.729, 6.154], [3.746, 9.859, 6.621], [6.428, 7.874, 8.481], [5.076, 3.48, 5.992], [2.205, 9.547, 6.08], [0.645, 10.102, 5.924], [0.906, 2.618, 6.255], [0.977, 9.071, 8.892], [0.717, 1.18, 5.452], [5.244, 3.84, 10.839], [3.995, 2.358, 6.521], [5.842, 6.102, 6.56], [2.51, 2.918, 6.129], [4.596, 0.791, 8.904], [4.623, 0.603, 10.533], [0.59, 2.769, 7.875], [10.373, 3.712, 5.578], [2.167, 9.519, 11.239], [10.183, 8.895, 5.229], [3.035, 5.052, 10.779], [2.706, 3.904, 15.27], [0.896, 3.154, 19.943], [9.686, 4.521, 21.948], [7.977, 0.67, 20.104], [4.33, 4.534, 18.437], [4.439, 3.108, 19.904], [0.937, 0.386, 22.242], [6.186, 8.294, 23.338], [2.682, 3.048, 23.341], [6.186, 9.768, 21.949], [4.419, 5.876, 20.083], [8.185, 4.77, 18.129], [6.186, 1.796, 21.756], [0.907, 0.661, 20.023], [5.047, 2.864, 15.189], [4.434, 1.751, 23.714], [0.936, 1.756, 23.714], [4.353, 0.582, 20.025], [6.134, 1.829, 19.609], [9.686, 3.05, 23.341], [2.687, 9.771, 21.955], [9.707, 7.273, 19.665], [6.183, 3.047, 23.34], [0.687, 6.876, 15.249], [0.936, 7.004, 23.714], [9.689, 8.299, 23.343], [4.364, 9.73, 18.199], [2.686, 1.798, 21.755], [4.362, 8.404, 19.793], [4.436, 0.384, 22.24], [4.434, 5.633, 22.234], [6.067, 9.964, 14.98], [6.189, 7.045, 21.752], [7.586, 3.529, 16.406], [7.932, 1.752, 23.712], [9.635, 1.937, 19.587], [6.816, 1.15, 15.765], [2.667, 1.912, 19.661], [7.937, 7.002, 23.707], [0.935, 5.638, 22.238], [7.992, 9.795, 18.112], [0.932, 4.198, 23.767], [8.052, 5.885, 20.018], [0.389, 9.937, 13.418], [2.688, 8.499, 17.589], [4.434, 4.193, 23.762], [1.019, 4.563, 18.571], [0.944, 5.881, 20.163], [9.692, 1.801, 21.757], [2.687, 8.297, 23.341], [5.71, 8.068, 17.734], [5.484, 2.677, 17.692], [7.705, 9.114, 16.113], [7.826, 3.096, 19.334], [7.934, 4.194, 23.763], [7.797, 8.398, 19.6], [9.688, 9.771, 21.954], [0.99, 8.382, 19.77], [6.228, 5.475, 18.333], [6.185, 4.518, 21.949], [2.664, 7.274, 19.62], [8.063, 6.19, 16.492], [4.437, 7.0, 23.707], [2.685, 7.048, 21.754], [9.696, 7.05, 21.755], [2.711, 0.622, 18.015], [7.935, 5.633, 22.236], [9.672, 8.487, 17.99], [2.683, 4.521, 21.952], [7.936, 0.383, 22.241], [4.438, 9.441, 23.766], [7.934, 9.443, 23.766], [0.938, 9.447, 23.771], [6.125, 7.159, 19.597], [4.539, 5.054, 16.451], [4.799, 6.338, 12.164], [6.062, 6.573, 16.276], [6.198, 0.212, 18.313], [2.298, 8.349, 15.358], [9.512, 2.655, 15.828], [2.863, 9.698, 13.839], [0.173, 2.791, 12.466], [3.077, 1.85, 16.17], [5.556, 7.92, 14.527], [10.383, 3.766, 14.362], [5.548, 5.438, 14.401], [9.556, 0.627, 18.024], [2.643, 5.768, 18.253], [4.469, 10.309, 16.125], [0.91, 9.837, 18.182], [1.401, 5.214, 14.239], [9.938, 5.852, 18.19], [9.455, 7.672, 16.06], [1.708, 1.366, 12.424]]}, "structure_after_r2SCAN": {"cell_angstrom": [10.5, 10.5, 29.0], "elements": "Si Si Si O O Si O Si O O O O O Si O Si O Si O O O Si O O Si O O O O O Si Si Si O Si Si O Si O O O O Si O Si O O O O O Si Si O O O Si Si O O O Si O O Si O O O O O O O O O O Hf O Hf Hf Hf O O Hf O O O O O O Hf Hf O Hf Hf O O Hf Hf O O Hf Hf Hf O O O Hf O Hf O Hf Hf O O O O O Hf O O Hf O O O O O O O O O O Hf O O O O O Hf O O Hf O O O Hf O O In O In In O Lu Lu O O O O O O In In O In O", "tags": "01111111100001010101110111110010001100111110011111000000000100001001011121112222112112211221212212122121211122121112112211112121121122212122222111111111111111111111", "positions_angstrom": [[6.223, 4.49, 6.598], [6.208, 4.495, 9.646], [8.405, 2.75, 10.534], [3.687, 3.691, 12.8], [0.037, 9.069, 15.558], [1.462, 5.481, 10.714], [0.72, 5.177, 9.327], [-0.266, -0.222, 14.472], [8.76, 0.383, 14.424], [4.187, 0.811, 5.947], [7.568, 8.087, 6.049], [6.368, 3.982, 8.126], [7.666, 4.291, 5.85], [5.917, 2.103, 15.928], [9.73, 7.758, 7.53], [3.999, 3.798, 14.471], [4.166, 2.169, 8.141], [4.415, 6.401, 13.466], [9.373, 4.705, 7.784], [8.605, 2.235, 12.009], [5.486, 10.151, 12.942], [1.696, 10.178, 12.521], [4.89, 8.663, 6.402], [0.613, 1.03, 15.081], [5.591, 10.045, 11.352], [5.604, 5.986, 9.72], [5.402, 8.488, 10.885], [7.088, 10.392, 10.86], [3.679, 10.112, 8.241], [10.27, 10.38, 7.258], [7.496, 0.189, 9.329], [9.988, 9.17, 8.272], [6.169, 7.696, 6.858], [6.127, 0.39, 8.423], [5.18, 7.549, 9.59], [4.072, 4.48, 11.462], [9.416, 6.224, 5.5], [9.2, 7.764, 5.995], [9.973, 3.168, 10.159], [9.482, 2.864, 17.397], [2.89, 6.461, 14.074], [0.823, 4.832, 12.07], [2.095, 8.373, 9.96], [8.571, 9.499, 8.949], [10.389, 3.931, 8.797], [3.537, 7.768, 9.324], [8.113, 1.689, 9.345], [7.638, 4.172, 10.333], [1.487, 7.088, 10.764], [2.216, 2.708, 17.553], [9.216, 4.729, 6.154], [3.746, 9.859, 6.621], [6.428, 7.874, 8.481], [5.076, 3.48, 5.992], [2.205, 9.547, 6.08], [0.645, 10.102, 5.924], [0.906, 2.618, 6.255], [0.977, 9.071, 8.892], [0.717, 1.18, 5.452], [5.187, 3.678, 10.615], [3.995, 2.358, 6.521], [5.842, 6.102, 6.56], [2.51, 2.918, 6.129], [4.596, 0.791, 8.904], [4.588, 0.579, 10.516], [0.59, 2.769, 7.875], [10.373, 3.712, 5.578], [2.271, 9.427, 11.191], [10.183, 8.895, 5.229], [2.842, 4.686, 10.462], [2.4, 3.346, 14.79], [0.48, 2.616, 19.512], [9.254, 3.948, 21.519], [7.589, 0.12, 19.682], [3.891, 3.988, 18.012], [3.996, 2.572, 19.509], [0.505, -0.187, 21.812], [5.754, 7.722, 22.909], [2.25, 2.475, 22.911], [5.754, 9.196, 21.52], [3.978, 5.322, 19.655], [7.789, 4.281, 17.718], [5.753, 1.223, 21.326], [0.498, 0.12, 19.615], [4.762, 2.335, 14.778], [4.002, 1.179, 23.284], [0.504, 1.184, 23.284], [3.882, 0.043, 19.605], [5.708, 1.334, 19.206], [9.254, 2.477, 22.911], [2.255, 9.198, 21.525], [9.301, 6.736, 19.262], [5.751, 2.474, 22.911], [0.372, 6.572, 15.053], [0.504, 6.432, 23.285], [9.257, 7.726, 22.913], [3.948, 9.23, 17.87], [2.254, 1.226, 21.326], [3.94, 7.857, 19.436], [4.004, -0.188, 21.811], [4.001, 5.06, 21.804], [5.823, 9.531, 14.783], [5.757, 6.472, 21.322], [7.173, 3.131, 15.979], [7.5, 1.179, 23.282], [9.209, 1.455, 19.172], [6.54, 0.672, 15.685], [2.239, 1.394, 19.214], [7.505, 6.429, 23.278], [0.503, 5.065, 21.808], [7.61, 9.338, 17.829], [0.5, 3.626, 23.338], [7.652, 5.326, 19.6], [0.171, 9.705, 12.991], [2.254, 8.016, 17.27], [4.002, 3.62, 23.332], [0.602, 4.026, 18.13], [0.534, 5.313, 19.734], [9.26, 1.228, 21.327], [2.254, 7.724, 22.911], [5.239, 7.545, 17.355], [5.1, 2.218, 17.337], [7.377, 8.622, 15.831], [7.394, 2.563, 18.932], [7.502, 3.621, 23.333], [7.378, 7.835, 19.198], [9.256, 9.198, 21.524], [0.578, 7.829, 19.413], [5.807, 4.958, 17.93], [5.753, 3.946, 21.519], [2.24, 6.727, 19.206], [7.669, 5.75, 16.154], [4.005, 6.427, 23.278], [2.252, 6.475, 21.324], [9.264, 6.478, 21.325], [2.28, 0.124, 17.535], [7.502, 5.06, 21.806], [9.298, 8.038, 17.655], [2.251, 3.948, 21.522], [7.504, -0.19, 21.811], [4.006, 8.869, 23.336], [7.502, 8.87, 23.337], [0.506, 8.874, 23.341], [5.684, 6.622, 19.194], [4.158, 4.5, 16.044], [4.388, 6.062, 11.905], [5.673, 6.076, 15.935], [5.776, -0.327, 18.009], [1.947, 8.059, 15.12], [9.073, 2.183, 15.383], [2.496, 9.768, 13.913], [0.136, 2.702, 12.344], [2.646, 1.177, 15.551], [5.281, 7.559, 14.186], [10.042, 3.566, 14.217], [5.186, 5.056, 14.068], [9.164, 0.16, 17.628], [2.212, 5.256, 17.793], [4.162, 9.796, 15.849], [0.496, 9.348, 17.844], [1.142, 4.918, 14.201], [9.552, 5.366, 17.756], [9.06, 7.225, 15.739], [1.642, 1.256, 12.302]]}, "run_times": ["melt and quench of 2 cells with the learned potential PET-MAD, 64 runs (164 atoms): 2,206 to 5,253 s each on 4 vCPUs (AMD EPYC, Intel Xeon).", "r²SCAN relaxation, 128 runs (164 atoms): 121 to 874 s each on 16 vCPUs (AMD EPYC, Intel Xeon).", "HSE06 single point, 4 runs (164 atoms): 380 to 559 s each on 16 vCPUs (AMD EPYC)."]}